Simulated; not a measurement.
{"formula": "RbZn2(HPO4)(PO4)", "space_group": "P-1", "property": "band gap under pressure", "method": {"name": "r²SCAN, from cells of slightly less and more volume with the shape and atoms relaxed, at 0 K", "program": "dft", "known_error": "In our tests of r²SCAN on nine mostly stiff crystals without moments, the gap's dE/d ln V was on average 1.0 eV from the measured one and its dE/dP 7 meV per GPa, though a soft crystal's error per GPa can be many times that."}, "notes": ["The remaining notes are on the crystal's structure and ground state.", "The gap in r²SCAN is typically 20 to 30% too narrow, by our tests."], "values": {"gap_slope_with_pressure_meV_per_GPa": 56.2, "gap_slope_with_log_volume_eV": -2.36, "least_direct_gap_slope_with_log_volume_eV": -2.4, "hydrostatic_bulk_modulus_GPa": 42.0}, "structure": {"cell": {"a": 5.237, "b": 8.87, "c": 9.76, "alpha": 75.36, "beta": 77.3, "gamma": 73.74}, "sites": [["Rb", "2i", 0.2079, 0.2064, 0.3213], ["Zn", "2i", 0.1144, 0.1166, 0.7734], ["Zn", "2i", 0.3094, 0.3887, 0.8883], ["H", "2i", 0.44, 0.5797, 0.5963], ["P", "2i", 0.17, 0.7443, 0.9506], ["P", "2i", 0.3876, 0.7471, 0.3862], ["O", "2i", 0.0282, 0.2686, 0.9021], ["O", "2i", 0.0706, 0.9046, 0.8528], ["O", "2i", 0.0849, 0.7971, 0.3863], ["O", "2i", 0.1475, 0.6116, 0.8823], ["O", "2i", 0.4285, 0.6951, 0.5493], ["O", "2i", 0.4557, 0.7265, 0.9757], ["O", "2i", 0.4732, 0.3983, 0.6844], ["O", "2i", 0.4834, 0.1119, 0.6801]], "relaxed_in": "r²SCAN", "starting_structure": "a measured one from the Crystallography Open Database"}, "ground_state": {"method": "r²SCAN", "program": "dft", "energy_above_hull_meV_per_atom": 0, "band_gap_eV": 4.66, "magnetic_order": "none"}, "notes_on_the_results": {"notes": ["With 2% less and more volume (steps of 0.02 in ln V), and the shape and atoms relaxed, the pressure changes by +0.86 and −0.82 GPa, which is a bulk modulus of 42.0 GPa. Each 1% of volume changes a by 0.38%, b by 0.37% and c by 0.25%, and the angles too.", "The r²SCAN gap changes by +46 meV when squeezed and by −48 meV when stretched, so dE/d ln V is −2.36 eV and dE/dP is 56.2 meV per GPa.", "The least direct gap changes by +47 meV when squeezed and by −49 meV when stretched, so its dE/d ln V is −2.40 eV and its dE/dP is 57.1 meV per GPa."]}, "run_times": {"this_property": ["r²SCAN relaxation in a fixed cell, 11 runs (28 atoms, 112 k-points): from 62 s (4 steps) to 2.8 min (8 steps) on 16 vCPUs (Intel Xeon), summing to 16 min.", "r²SCAN single point with band energies, 3 runs (28 atoms, 24 k-points): from 19 s (bands at 69 k-points) to 22 s (bands at 46 k-points) on 16 vCPUs (Intel Xeon), summing to 60 s.", "Together these used 4.6 vCPU-hours."]}}